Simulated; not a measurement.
{"property": "core-level binding energies and their shifts (XPS)", "surface": "bare NiSi(010), in the setting Pnma, whose b is the shortest axis", "species": "BCl3 (boron trichloride), after a reaction on the surface. It is split into BCl2 (bonded to the surface's Ni and Si) and Cl (bonded to the surface's Si). Within the adsorbate 1 B–Cl bond opened.", "structure_from": "r²SCAN+rVV10 in our DFT code relaxed it, after a search with a learned potential. That search was for the whole adsorbate and met this product on the way, so other products may lie lower, and the barrier to it wasn't calculated. In that functional it lies at -1.98 eV from the clean slab and the free adsorbate.", "series": ["Core levels of the products of the adsorption of chlorinating gases on bare NiSi(010), in the setting Pnma, whose b is the shortest axis, changing the gas", "Core levels of the products of the adsorption of compounds of B on bare NiSi(010), in the setting Pnma, whose b is the shortest axis, changing the ligands", "Core levels of the products of the adsorption of the compounds MCl3 on bare NiSi(010), in the setting Pnma, whose b is the shortest axis, changing the central atom M", "Core levels of the products of the adsorption of BCl3 on bare silicides and aluminides, changing the compound"], "slab": "The slab was cut from the bulk crystal, with 5 atomic layers. The lowest 2 are held at the bulk's places. Here its cell has 40 Ni, 40 Si, B and 3 Cl in all, on 1.13 nm², which makes 0.89 of the added species per nm². This five-layer slab takes a (1×2) distortion of up to 0.5 Å, which is calculated and not a measured one, and an adsorbate can change it. The clean face is metastable, as a rearranged form of a slab of 80 atoms lies about 0.1 eV lower in r²SCAN+rVV10.", "definition": "A binding energy is the energy that takes one electron out of that atom's core shell, with the other electrons relaxed and the nuclei held, as in the main line of an X-ray photoelectron spectrum (XPS). It counts from the Fermi level. For a shift from a gas, the clean face's work function is added. A shift is this line less the other, so that a positive one is a higher binding energy. Its initial-state part is the change in the depth of the shell's Kohn–Sham level without a hole, and its final-state part is the rest, which is negative where the hole is better screened. Satellites, multiplets and vibrations are left out.", "method": "Plane-wave PAW DFT in VASP 6.6.1, in r²SCAN, RPBE and PBEsol, all on that one structure, with a cutoff of 450 eV, real-space projectors, Gaussian smearing of 0.15 eV, a shifted 3×3 mesh, and the Coulomb kernel cut off across the vacuum. The PAW files are Ni, Si_GW, B and Cl_GW. Each energy is the difference of two self-consistent total energies, with and without the hole (ΔSCF). The hole is spherical and has no spin, and the rest of the core is frozen. The runs have no spin. The electron goes to the Fermi level. Our own classical correction, for a charge and its mirror image with the calculated dipole, takes out the repulsion of the hole's periodic images. Charges are Bader's, from critic2, and count the hole's own. They're only a rough guide to a shift, since a hole makes its atom's basin swell, and the border between two atoms of one element moves easily. So a species' gain of Bader electrons overstates what the hole draws from the slab, most of all where its atom is bonded to the surface. A bond here is a distance within about 0.4 Å of the sum of two covalent radii.", "scale": "The calculation gives only differences, so each functional is made to match one measured line of each element, which no shift depends on: B 1s at 199.98 eV in BCl3 gas (as given by Beach, 1985); Cl 2p3/2 at 207.39 eV in HCl gas (as given by Beach, 1985); Ni 2p3/2 at 852.8 eV from the Fermi level in NiAl (as given by Hsu et al., 1988); Si 2p3/2 at 107.1 eV in SiH4 gas (our estimate from the 107.3 eV that Ozaki et al., 2016 give for Si 2p, which we take for the doublet's centre).", "known_errors": "Our lab check was on faces of metals, clean and with atoms or small molecules. r²SCAN missed 19 measured shifts of the substrate's own top atoms by 0.07 eV on average, or 20% of their mean size (RPBE by 0.06 eV and PBEsol by 0.06 eV), and by 0.1 at most, and had the right sign in 15 of the 15 of 0.2 eV or more. It missed 34 binding energies by 0.20 eV on average, or 0.05% (RPBE by 0.26 eV and PBEsol by 0.27 eV), and by 0.7 at most. In a change of those from one species or surface to another it missed by 0.29 eV, or 23% of the changes' mean size. That met our own marks. It had no case like this one, with such a species on this sort of substrate, so these values' errors may be larger. The scale of Ni is set in a metallic crystal, and carries over to other materials less well. On such scales r²SCAN's binding energies of gases were off from measurements by -0.1 to +0.1 eV for Sn, -1.2 to -0.3 eV for Ti, -1.1 to -0.3 eV for Cr, +0.3 to +0.4 eV for Fe and +0.2 to +0.9 eV for Co (at most 0.3%), and no other element was tested. A distance between such a line and another element's has that error too, and shifts between like compounds should be surer. On the molecules by which we chose the PAW files, r²SCAN's shifts differed on average from those of all-electron PySCF, whose whole core relaxes, by 0.10 eV for B (3%; 5 molecules; 0.12 eV in the final-state part alone), 0.09 eV for Cl (3%; 7 molecules; 0.03 eV in the final-state part alone), 0.08 eV for Ni (8%; 3 molecules; 0.23 eV in the final-state part alone) and 0.18 eV for Si (7%; 6 molecules; 0.11 eV in the final-state part alone). In tests on Al, Cu or Ru, a line moved by 0.02 eV on average and 0.07 at most with the holes twice as far apart, at the same coverage (6 holes, in PBEsol); by 0.01 eV on average and 0.02 at most with a finer k-mesh (6 holes, in PBEsol); by 0.04 eV on average and 0.14 at most with a cutoff of 600 eV and exact projectors (6 holes, in r²SCAN). At the top of a tall species the holes' distance moved one by 0.11 eV. No thicker slab of a metal was tested. No shift of a surface species from a free molecule was checked against measurements, and such a one also has the error of the face's vacuum level. The lines are for this coverage, and include the field of the species in the other cells. In three PBEsol tests outside metals, a quarter of the coverage moved a line by 0.14 to 0.37 eV, or 14 to 27% of the species' change to the vacuum level. A line also depends on its structure: bonds 0.02 Å shorter moved one molecule's Hf 4f by 0.22 eV.", "substrate": {"about": "Its own lines are of a hole in a supercell of 96 atoms of the bulk crystal, at the slab's calculated lattice. The scales' crystals have lattices of their own, so even a pure metal's line can differ a little from the one that sets its scale.", "binding_energy_eV": {"Ni 2p3/2": {"r²SCAN": 853.74, "RPBE": 853.68, "PBEsol": 853.66}, "Si 2p3/2": {"r²SCAN": 99.57, "RPBE": 99.68, "PBEsol": 99.77}}, "clean_face's_work_function_eV": {"r²SCAN": 4.72, "RPBE": 4.54, "PBEsol": 4.73}, "work_function_with_the_species_in_r²SCAN_eV": 5.35}, "lines": [{"line": "B 1s", "atom": "B1", "which_is": "B in BCl2, bonded to 2 Cl, and to 2 Si of the surface", "atoms_like_it_with_itself": 1, "bond_lengths_ang": {"Cl": [1.81, 1.9], "surface Si": [2.1, 2.12]}, "height_over_the_clean_face's_outermost_heavy_atom_ang": 1.5, "binding_energy_eV": {"r²SCAN": 189.44, "RPBE": 189.82, "PBEsol": 189.81}, "shifts": [{"from": "free BCl3's B bonded to 3 Cl", "eV": {"r²SCAN": -5.82, "RPBE": -5.62, "PBEsol": -5.43}, "initial-state_part_in_r²SCAN_eV": -2.29, "final-state_part_in_r²SCAN_eV": -3.53}], "in_r²SCAN": {"bader_charge_without_and_with_the_hole_e": [0.53, -0.67], "species'_gain_of_bader_electrons_with_the_hole": 1.38, "correction_for_the_hole's_images_already_included_eV": -0.01}}, {"line": "Cl 2p3/2", "atom": "Cl2", "which_is": "Cl, bonded to Si of the surface", "atoms_like_it_with_itself": 1, "bond_lengths_ang": {"surface Si": [2.1]}, "height_over_the_clean_face's_outermost_heavy_atom_ang": 1.9, "binding_energy_eV": {"r²SCAN": 198.45, "RPBE": 198.47, "PBEsol": 198.49}, "shifts": [{"from": "free BCl3's Cl bonded to B", "eV": {"r²SCAN": -3.71, "RPBE": -3.77, "PBEsol": -3.64}, "initial-state_part_in_r²SCAN_eV": -0.79, "final-state_part_in_r²SCAN_eV": -2.92}], "in_r²SCAN": {"bader_charge_without_and_with_the_hole_e": [-0.75, -0.08], "species'_gain_of_bader_electrons_with_the_hole": 0.43, "correction_for_the_hole's_images_already_included_eV": -0.02}}, {"line": "Cl 2p3/2", "atom": "Cl3", "which_is": "Cl in BCl2, bonded to B, and to Ni of the surface", "atoms_like_it_with_itself": 1, "bond_lengths_ang": {"B": [1.9], "surface Ni": [2.4]}, "height_over_the_clean_face's_outermost_heavy_atom_ang": 2.2, "binding_energy_eV": {"r²SCAN": 198.61, "RPBE": 198.68, "PBEsol": 198.72}, "shifts": [{"from": "free BCl3's Cl bonded to B", "eV": {"r²SCAN": -3.55, "RPBE": -3.57, "PBEsol": -3.41}, "initial-state_part_in_r²SCAN_eV": -0.47, "final-state_part_in_r²SCAN_eV": -3.08}], "in_r²SCAN": {"bader_charge_without_and_with_the_hole_e": [-0.64, -0.06], "species'_gain_of_bader_electrons_with_the_hole": 0.81, "correction_for_the_hole's_images_already_included_eV": -0.02}}, {"line": "Cl 2p3/2", "atom": "Cl4", "which_is": "Cl in BCl2, bonded to B", "atoms_like_it_with_itself": 1, "bond_lengths_ang": {"B": [1.81]}, "height_over_the_clean_face's_outermost_heavy_atom_ang": 2.8, "binding_energy_eV": {"r²SCAN": 198.46, "RPBE": 198.54, "PBEsol": 198.55}, "shifts": [{"from": "free BCl3's Cl bonded to B", "eV": {"r²SCAN": -3.69, "RPBE": -3.7, "PBEsol": -3.59}, "initial-state_part_in_r²SCAN_eV": -1.11, "final-state_part_in_r²SCAN_eV": -2.58}], "in_r²SCAN": {"bader_charge_without_and_with_the_hole_e": [-0.71, -0.04], "species'_gain_of_bader_electrons_with_the_hole": 0.83, "correction_for_the_hole's_images_already_included_eV": -0.06}}, {"line": "Ni 2p3/2", "atom": "Ni5", "which_is": "surface Ni bonded to 4 Si, and to Cl of the species", "atoms_like_it_with_itself": 1, "bond_lengths_ang": {"Si": [2.25, 2.29, 2.31, 2.34], "species Cl": [2.4]}, "height_over_the_clean_face's_outermost_heavy_atom_ang": 0.1, "binding_energy_eV": {"r²SCAN": 852.76, "RPBE": 852.72, "PBEsol": 852.72}, "shifts": [{"from": "the substrate's own line", "eV": {"r²SCAN": -0.98, "RPBE": -0.96, "PBEsol": -0.94}, "initial-state_part_in_r²SCAN_eV": -0.88, "final-state_part_in_r²SCAN_eV": -0.1}], "in_r²SCAN": {"bader_charge_without_and_with_the_hole_e": [-0.29, 0.06], "correction_for_the_hole's_images_already_included_eV": 0.0}}, {"line": "Si 2p3/2", "atom": "Si6", "which_is": "surface Si bonded to 4 Ni and Si, and to Cl of the species", "atoms_like_it_with_itself": 1, "bond_lengths_ang": {"Ni": [2.29, 2.32, 2.38, 2.4], "Si": [2.52], "species Cl": [2.1]}, "height_over_the_clean_face's_outermost_heavy_atom_ang": 0.1, "binding_energy_eV": {"r²SCAN": 99.78, "RPBE": 99.85, "PBEsol": 99.95}, "shifts": [{"from": "the substrate's own line", "eV": {"r²SCAN": 0.21, "RPBE": 0.17, "PBEsol": 0.18}, "initial-state_part_in_r²SCAN_eV": 0.14, "final-state_part_in_r²SCAN_eV": 0.07}], "in_r²SCAN": {"bader_charge_without_and_with_the_hole_e": [0.96, 0.17], "correction_for_the_hole's_images_already_included_eV": 0.0}}, {"line": "Si 2p3/2", "atom": "Si7", "which_is": "surface Si bonded to 4 Ni and Si, and to B of the species", "atoms_like_it_with_itself": 1, "bond_lengths_ang": {"Ni": [2.3, 2.4, 2.41, 2.42], "Si": [2.49], "species B": [2.12]}, "height_over_the_clean_face's_outermost_heavy_atom_ang": 0.1, "binding_energy_eV": {"r²SCAN": 98.83, "RPBE": 98.97, "PBEsol": 99.09}, "shifts": [{"from": "the substrate's own line", "eV": {"r²SCAN": -0.74, "RPBE": -0.71, "PBEsol": -0.67}, "initial-state_part_in_r²SCAN_eV": -0.7, "final-state_part_in_r²SCAN_eV": -0.04}], "in_r²SCAN": {"bader_charge_without_and_with_the_hole_e": [0.54, -0.44], "correction_for_the_hole's_images_already_included_eV": 0.0}}, {"line": "Si 2p3/2", "atom": "Si8", "which_is": "surface Si bonded to 4 Ni, and to B of the species", "atoms_like_it_with_itself": 1, "bond_lengths_ang": {"Ni": [2.31, 2.38, 2.4, 2.42], "species B": [2.1]}, "height_over_the_clean_face's_outermost_heavy_atom_ang": 0.1, "binding_energy_eV": {"r²SCAN": 98.78, "RPBE": 98.92, "PBEsol": 99.05}, "shifts": [{"from": "the substrate's own line", "eV": {"r²SCAN": -0.79, "RPBE": -0.75, "PBEsol": -0.71}, "initial-state_part_in_r²SCAN_eV": -0.69, "final-state_part_in_r²SCAN_eV": -0.1}], "in_r²SCAN": {"bader_charge_without_and_with_the_hole_e": [0.56, -0.37], "correction_for_the_hole's_images_already_included_eV": 0.0}}], "agreement_of_the_functionals": {"shifts_whose_sign_they_agree_on": 8, "shifts_whose_sign_they_disagree_on": 0, "their_mean_span": "0.13 eV, or 5% of the shifts' mean size"}, "clean_face's_top_atoms'_binding_energies_in_r²SCAN_eV": ["Si bonded to 4 Ni and Si, 0.0 Å deep: 98.99", "Ni bonded to 4 Si, 0.0 Å deep: 852.90", "Si bonded to 5 Ni, 0.0 Å deep: 99.49", "Ni bonded to 5 Si, 0.1 Å deep: 852.82", "Ni bonded to 6 Si, 1.4 Å deep: 853.49", "Si bonded to 6 Ni and Si, 1.7 Å deep: 99.35", "Ni bonded to 6 Si, 2.0 Å deep: 853.55"], "structure": {"about": "In Å, with z along the outward normal. The atoms with lines are numbered, and the rest of the species and the slab's nearest atoms follow.", "cell_ang": [[10.179, 0.0, 0.0], [0.0, 11.095, 0.0], [0.0, 0.0, 20.0]], "atoms": ["B1 0.00 0.00 0.00", "Cl2 4.11 0.07 0.43", "Cl3 1.05 1.45 0.65", "Cl4 -0.83 -0.95 1.30", "Ni5 1.87 2.41 -1.39", "Si6 3.64 0.96 -1.42", "Si7 -1.30 0.90 -1.41", "Si8 0.97 -1.26 -1.37", "Si 2.86 3.49 -3.10", "Ni -3.08 2.35 -1.58", "Si 0.41 1.69 -3.03", "Ni -0.63 -2.93 -1.50", "Ni 4.53 3.09 -1.65", "Si 1.16 4.63 -1.53", "Ni 2.06 0.11 -2.98", "Ni 4.59 -0.55 -3.03", "Ni -0.47 -0.53 -3.15", "Ni -0.61 3.20 -1.64", "Ni -2.99 0.07 -2.93", "Ni 1.88 -3.49 -1.62", "Si 5.51 1.60 -2.99", "Si 2.89 -2.05 -2.99", "Si -2.16 3.52 -3.21", "Si 0.34 -3.94 -3.18", "Si 6.21 -1.50 -1.60", "Si 3.64 0.64 -4.75", "Si -1.46 0.68 -4.78", "Si 1.14 -1.09 -4.75", "Ni 1.97 2.15 -4.78", "Si -2.05 -2.12 -3.04", "Ni 4.44 -2.85 -1.58"]}, "run_times": ["the ground state of a slab in VASP, in PBEsol and then RPBE and then r²SCAN (84 atoms): 929 s on 16 vCPUs (AMD EPYC).", "a core hole of a slab in VASP, in PBEsol and then RPBE and then r²SCAN, 8 runs (84 atoms): 1,056 to 1,787 s each on 16 vCPUs (AMD EPYC, Intel Xeon)."]}